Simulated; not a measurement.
{"formula": "Hf2GeAs3", "space_group": "P-4m2", "property": "relaxed structure and formation energy", "method": {"name": "r²SCAN", "program": "dft", "known_error": "On compounds other than oxides and halides in our tests, it missed measured formation enthalpies by 0.06 eV per atom and volumes by 1.6% on average. Its competing phases and elements may have used any of our builds. Put on one zero, their energies agreed within 0.13 meV per atom in nine of ten, but about one magnetic run in fifty ended in another state."}, "notes": ["A learned potential took the relaxation's first steps, and DFT finished it. No distortion of lower symmetry was looked for, except any that an order of spins or orbitals brings, so the crystal may be unstable against one.", "The values with spin–orbit coupling rest on a further run, with no atom moved. All the others leave it out.", "The hull is built from a list of measured and predicted phases of these elements, in the same method. Most of those were relaxed by a learned potential and then loosely by DFT, which in a few left the potential's cell as it was.", "In our tests the cohesive energies of 22 transition metals missed by 0.4 eV per atom on average, and a compound carries its elements' errors in proportion.", "The states at the Fermi level are averaged over about 0.1 eV.", "A label such as As1 counts that element's sites, in the structure's order.", "The formation energy is relative to hcp Hf, diamond Ge and black As (not its usual form).", "Our list of phases has no other structure of this formula, so none was compared."], "values": {"formation_energy_eV_per_atom": -0.785, "energy_above_hull_meV_per_atom": 20, "cohesive_energy_eV_per_atom": 4.99, "band_gap_eV": 0.0, "states_at_fermi_level_per_eV_per_atom": 0.31, "unenhanced_sommerfeld_coefficient_mJ_per_K2_per_mol_of_atoms": 0.74, "density_g_per_cm3": 9.74, "volume_Å3_per_atom": 18.59, "magnetic_order": "none", "formation_energy_with_spin_orbit_eV_per_atom": -0.785, "band_gap_with_spin_orbit_eV": 0.0, "states_at_fermi_level_with_spin_orbit_per_eV_per_atom": 0.29, "dimensions_of_bonding": 3, "is_polar": false, "nearest_neighbours_Å": {"Ge–As": 2.61, "Hf–As": 2.78}, "neighbours": {"Hf": "7 As (4 at 2.78, 1 at 2.84 and 2 at 2.87 Å), 2 Ge at 2.87 Å and 4 Hf at 3.69 Å", "Ge": "4 As at 2.61 Å and 4 Hf at 2.87 Å", "As1": "4 Ge at 2.61 Å and 4 Hf at 2.87 Å", "As2": "5 Hf (4 at 2.78 and 1 at 2.84 Å)"}, "shortest_distances_of_other_pairs_Å": {"Ge–Ge": 3.69}, "lowest_mixture_of_other_formulas": [{"formula": "HfAs2", "space_group": "Pnma", "share_of_atoms": 0.5, "formation_energy_eV_per_atom": -0.842, "structure_is_from": "the Materials Project"}, {"formula": "HfAs", "space_group": "P6_3/mmc", "share_of_atoms": 0.333, "formation_energy_eV_per_atom": -1.151, "structure_is_from": "the Materials Project"}, {"formula": "Ge", "share_of_atoms": 0.167}], "energy_above_that_mixture_meV_per_atom": 20}, "structure": {"cell": {"a": 3.693, "c": 8.181}, "sites": [["Hf", "2g", 0, 0.5, 0.2688], ["Ge", "1a", 0, 0, 0], ["As", "1b", 0.5, 0.5, 0], ["As", "2g", 0, 0.5, 0.6158]], "relaxed_in": "r²SCAN", "before_relaxation": {"source": "a calculated one, made by putting other elements into a structure from the Materials Project or the Crystallography Open Database and relaxing it with the learned potential PET-OMat", "space_group": "P-4m2", "cell": {"a": 3.72, "c": 8.223}, "sites": [["Hf", "2g", 0, 0.5, 0.2683], ["Ge", "1a", 0, 0, 0], ["As", "1b", 0.5, 0.5, 0], ["As", "2g", 0, 0.5, 0.615]]}}, "notes_on_the_results": {"notes": ["Through its 7 As, Hf shares faces with 2 Hf, edges with 6 Hf and 2 Ge, and corners with 8 Hf and 4 Ge. Through its 4 As, Ge shares edges with 4 Hf and 4 Ge, and corners with 8 Hf and 4 Ge (Ge–As–Ge 180°).", "The relaxed crystal is itself among the listed phases, one built by analogy with a form of Hf₂SiAs₃.", "No lower state came from starting with parallel spins."]}, "run_times": {"relaxation_and_ground_state": ["r²SCAN single point, 5 runs (6 atoms): from 8 s (294 k-points, light settings) to 43 s (294 k-points, spin-polarised, light settings) on 4 vCPUs, summing to 1.7 min.", "r²SCAN relaxation (6 atoms, 384 k-points, 5 steps): 17 s on 4 vCPUs (AMD EPYC 9R45).", "r²SCAN single point with band energies (6 atoms, 384 k-points, bands at 198 k-points): 31 s on 4 vCPUs (Intel Xeon 6975P-C).", "r²SCAN single point with density of states (6 atoms, 216 k-points, 1,728-point k-mesh for the density of states): 20 s on 4 vCPUs (Intel Xeon 6975P-C).", "r²SCAN+SOC single point with density of states (6 atoms, 216 k-points, 1,728-point k-mesh for the density of states): 78 s on 4 vCPUs (Intel Xeon 6975P-C).", "Together these used 17 vCPU-minutes."]}}